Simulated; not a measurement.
{"formula": "SrCaCuO2Cl2", "space_group": "I4mm", "property": "orbital make-up of the electronic states", "method": {"name": "r²SCAN+U (U = 3 eV on Cu), with Löwdin's projections of the states", "program": "our DFT code", "known_error": "In our tests on eleven compounds of Cr to Ni, VASP's U, which acts on other orbitals than our DFT code's, gave the d states 1 to 9 points more of the valence edge, in one made the lowest empty state another band's, and moved the d states' centre up by up to 0.4 eV and the anion's p down by up to 0.6 in the five where those were compared, while another choice of orbitals often changes a share by 10 to 60% of itself."}, "notes": ["Our DFT code projects the states on free atoms' orbitals, made orthogonal by Löwdin's method, and our own script averages over energy, so counts and shares are approximate.", "A shell's centre is the mean energy of the middle 80% of its filled states, over all its element's atoms, and its marks are the means around their 10% and 90% points. Its count includes its share of the bonds, so a formally empty shell has one too.", "What a shell has below the lowest energy that is counted, as in the 2s bands of N, O and F, is left out, so its count can be short.", "Energies are from the valence-band top, and states are counted down to −12 eV. A shell may have gaps between its marks, so its centre is a mean and needn't be a level. Weight in a distant band can pull a mark far out, and the centre too.", "The U lowers the filled states of the shell that it acts on and raises the empty ones, so these figures depend on its size.", "The shares of the highest filled and the lowest empty state are means over any states that are degenerate with them. Those within 0.3 eV can differ, since a flatter band nearby can outweigh that state.", "The rest of the states lies in shells that aren't named, such as most elements' outer s, or in no orbital, as between the atoms. Most metals' empty p shells aren't projected on, so their neighbours' counts and shares take in part of that weight.", "The empty d shells of Sr and Ca are projected on for the shares, and not for the counts.", "The d shells of Sr and Ca are wide enough to take in part of the neighbours' states, so their weight in the filled states can be too high.", "The remaining notes are on the crystal's structure and ground state.", "In our tests on ten oxides and oxychlorides of divalent Cu, the gap in r²SCAN with a U missed measured ones by 0.4 eV on average, and was from 1.0 too narrow to 0.4 too wide.", "r²SCAN+U can choose the wrong magnetic order, or give one to a crystal that really has none."], "caution": "The crystal's structure or ground state is in some doubt; see the notes after the results.", "values": {"filled_shells": {"Cu 3d": {"electrons_per_atom": 9.2, "centre_eV": -3.62, "lower_mark_eV": -5.3, "upper_mark_eV": -1.3}, "O 2p": {"electrons_per_atom": 5.3, "centre_eV": -2.46, "lower_mark_eV": -5.2, "upper_mark_eV": -0.9}, "Cl 3p": {"electrons_per_atom": 5.7, "centre_eV": -3.2, "lower_mark_eV": -4.4, "upper_mark_eV": -1.9}}, "shares_within_0.3_eV_of_the_valence_band_top_percent": {"O 2p": 72, "Cu 3d": 22, "Cl 3p": 2, "the rest": 4}, "shares_within_0.3_eV_of_the_conduction_band_bottom_percent": {"Cu 3d": 66, "O 2p": 18, "Cl 3p": 2, "Sr 4d": 1, "Ca 3d": 1, "the rest": 13}, "shares_of_the_highest_filled_state_percent": {"O 2p": 76, "Cu 3d": 20, "Cl 3p": 1, "the rest": 3}, "shares_of_the_lowest_empty_state_percent": {"Cu 3d": 68, "O 2p": 14, "Cl 3p": 3, "Sr 4d": 1, "Ca 3d": 1, "the rest": 15}}, "structure": {"cell": {"a": 3.914, "c": 15.491}, "sites": [["Sr", "2a", 0, 0, 0], ["Ca", "2a", 0, 0, 0.2087], ["Cu", "2a", 0, 0, 0.6129], ["O", "4b", 0, 0.5, 0.1128], ["Cl", "2a", 0, 0, 0.4251], ["Cl", "2a", 0, 0, 0.7882]], "relaxed_in": "r²SCAN+U (U = 3 eV on Cu)", "starting_structure": "a calculated one from the Open Quantum Materials Database"}, "ground_state": {"method": "r²SCAN+U", "program": "our DFT code", "energy_above_hull_meV_per_atom": 7, "magnetic_order": "antiferromagnetic"}, "notes_on_the_results": {"notes": ["The remaining notes are on the crystal's structure and ground state.", "The electrons with a U may settle in several states, and this is the lowest that a search found in this cell."]}, "run_times": {"this_property": ["Our DFT code, r²SCAN+U single point with density of states, 2 runs (14 atoms, 5×5×5 k-mesh, 1,210-point k-mesh for the density of states, spin-polarised): 3.2 to 3.3 min each on 16 vCPUs (Intel Xeon).", "Of these, the runs added for the analysis of the shells (methods run: r²SCAN+U) used 51 vCPU-minutes.", "Of these, the runs added for the analysis of the band edges (methods run: r²SCAN+U) used 53 vCPU-minutes.", "A calculation may also rest on runs that weren't added for it."]}}